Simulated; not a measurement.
{"formula": "Zr3PtN", "space_group": "Cmcm", "property": "relaxed structure and formation energy", "method": {"name": "r²SCAN", "program": "dft", "known_error": "On compounds other than oxides and halides in our tests, it missed measured formation enthalpies by 0.06 eV per atom and volumes by 1.6% on average. Its competing phases and elements may have used any of our builds. Put on one zero, their energies agreed within 0.13 meV per atom in nine of ten, but about one magnetic run in fifty ended in another state."}, "notes": ["A learned potential took the relaxation's first steps, and DFT finished it. No distortion of lower symmetry was looked for, except any that an order of spins or orbitals brings, so the crystal may be unstable against one.", "The values with spin–orbit coupling rest on a further run, with no atom moved. All the others leave it out.", "The hull is built from a list of measured and predicted phases of these elements, in the same method. Most of those were relaxed by a learned potential and then loosely by DFT, which in a few left the potential's cell as it was.", "In our tests the cohesive energies of 22 transition metals missed by 0.4 eV per atom on average, and a compound carries its elements' errors in proportion.", "The states at the Fermi level are averaged over about 0.1 eV.", "A label such as Zr1 counts that element's sites, in the structure's order.", "The formation energy is relative to ω-Zr (lower in r²SCAN than its usual form), fcc Pt and N₂ molecules.", "Our list of phases has no other structure of this formula, so none was compared."], "structure": {"cell": {"a": 3.365, "b": 11.409, "c": 8.923}, "sites": [["Zr", "4c", 0, 0.0546, 0.25], ["Zr", "8f", 0, 0.371, 0.0553], ["Pt", "4c", 0, 0.7501, 0.25], ["N", "4a", 0, 0, 0]], "relaxed_in": "r²SCAN", "before_relaxation": {"source": "a calculated one from the Alexandria database", "space_group": "Cmcm", "cell": {"a": 3.374, "b": 11.47, "c": 8.975}, "sites": [["Zr", "4c", 0, 0.053, 0.25], ["Zr", "8f", 0, 0.371, 0.0536], ["Pt", "4c", 0, 0.7499, 0.25], ["N", "4a", 0, 0, 0]]}}, "values": {"formation_energy_eV_per_atom": -1.357, "energy_above_hull_meV_per_atom": 0, "cohesive_energy_eV_per_atom": 6.87, "band_gap_eV": 0.0, "states_at_fermi_level_per_eV_per_atom": 0.48, "unenhanced_sommerfeld_coefficient_mJ_per_K2_per_mol_of_atoms": 1.13, "density_g_per_cm3": 9.36, "volume_Å3_per_atom": 17.13, "magnetic_order": "none", "formation_energy_with_spin_orbit_eV_per_atom": -1.358, "band_gap_with_spin_orbit_eV": 0.0, "states_at_fermi_level_with_spin_orbit_per_eV_per_atom": 0.48, "dimensions_of_bonding": 3, "is_polar": false, "nearest_neighbours_Å": {"Zr–N": 2.29, "Zr–Pt": 2.78}, "neighbours": {"Zr1": "2 N at 2.32 Å (149° apart), 2 Pt at 2.79 Å and 10 Zr (4 at 3.20, 4 at 3.31 and 2 at 3.36 Å)", "Zr2": "2 N at 2.29 Å (95° apart), 3 Pt (2 at 2.78 and 1 at 3.05 Å) and 10 Zr at 3.10 to 3.48 Å", "Pt": "8 Zr (4 at 2.78, 2 at 2.79 and 2 at 3.05 Å)", "N": "6 Zr (4 at 2.29 and 2 at 2.32 Å) [NZr₆ octahedron, angles 85 to 95°]"}, "shortest_distances_of_other_pairs_Å": {"Pt–Pt": 3.36}, "lowest_mixture_of_other_formulas": [{"formula": "Zr4Pt2N", "space_group": "Fd-3m", "share_of_atoms": 0.7, "formation_energy_eV_per_atom": -1.313, "structure_is_from": "the Materials Project"}, {"formula": "Zr2N", "space_group": "P4_2/mnm", "share_of_atoms": 0.3, "formation_energy_eV_per_atom": -1.38, "structure_is_from": "the Materials Project"}], "energy_above_that_mixture_meV_per_atom": -24}, "notes_on_the_results": {"notes": ["The relaxed crystal is itself among the listed phases, one from Alexandria.", "No lower state came from starting with parallel spins."]}, "run_times": {"relaxation_and_ground_state": ["The learned potential PET-MAD, first guess at the structure, which DFT may not use (10 atoms): 10 s on 4 vCPUs (AMD EPYC).", "r²SCAN single point, 5 runs (10 atoms): from 10 s (180 k-points, light settings) to 22 s (576 k-points) on 4 vCPUs (AMD EPYC), summing to 83 s.", "r²SCAN relaxation (10 atoms, 288 k-points, 5 steps): 12 s on 16 vCPUs (AMD EPYC).", "r²SCAN single point with band energies (10 atoms, 288 k-points, bands at 242 k-points): 20 s on 16 vCPUs (AMD EPYC).", "r²SCAN single point with density of states (10 atoms, 108 k-points, 864-point k-mesh for the density of states): 9 s on 16 vCPUs (AMD EPYC).", "r²SCAN+SOC single point with density of states (10 atoms, 108 k-points, 864-point k-mesh for the density of states): 21 s on 16 vCPUs (AMD EPYC).", "Together these used 23 vCPU-minutes."]}}